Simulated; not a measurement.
{"formula": "Sr2P7I", "space_group": "P2_13", "property": "relaxed structure and formation energy", "method": {"name": "r²SCAN+rVV10", "program": "dft", "known_error": "On compounds with a large volume per atom in our tests, it missed measured formation enthalpies by 0.06 eV per atom and volumes by 1.7% on average. Its competing phases and elements may have used one too. Put on one zero, their energies agreed within 0.13 meV per atom in nine of ten, but about one magnetic run in fifty ended in another state."}, "notes": ["A learned potential took the relaxation's first steps, and DFT finished it. No distortion of lower symmetry was looked for, except any that an order of spins or orbitals brings, so the crystal may be unstable against one.", "The values with spin–orbit coupling rest on a further run, with no atom moved. All the others leave it out.", "The hull is built from a list of measured and predicted phases of these elements, in the same method. Most of those were relaxed by a learned potential and then loosely by DFT, which in a few left the potential's cell as it was.", "A label such as Sr1 counts that element's sites, in the structure's order.", "The gap in r²SCAN+rVV10 is typically 20 to 30% too narrow, by our tests."], "caution": "Some of these results are doubtful; see the notes after them.", "values": {"formation_energy_eV_per_atom": -0.812, "energy_above_hull_meV_per_atom": 0, "cohesive_energy_eV_per_atom": 3.83, "band_gap_eV": 2.33, "gap_is_direct": false, "least_direct_gap_eV": 2.35, "density_g_per_cm3": 3.5, "volume_Å3_per_atom": 24.63, "magnetic_order": "none", "formation_energy_with_spin_orbit_eV_per_atom": -0.809, "band_gap_with_spin_orbit_eV": 2.32, "least_direct_gap_with_spin_orbit_eV": 2.34, "dimensions_of_bonding": 3, "is_polar": false, "nearest_neighbours_Å": {"P–P": 2.16, "Sr–P": 3.13, "Sr–I": 3.35}, "neighbours": {"Sr1": "7 P (1 at 3.13, 3 at 3.19 and 3 at 3.82 Å) and 3 I at 3.56 Å [6 more P at 4.55 to 4.61 Å]", "Sr2": "12 P at 3.17 to 3.35 Å and 1 I at 3.35 Å [3 more P at 3.99 Å]", "P1": "3 P at 2.18 Å and 1 Sr at 3.13 Å", "P2": "3 P (1 at 2.16 and 2 at 2.28 Å) and 3 Sr (1 at 3.34, 1 at 3.35 and 1 at 3.82 Å)", "P3": "2 P at 2.16 and 2.18 Å (100° apart) and 3 Sr (1 at 3.17, 1 at 3.19 and 1 at 3.21 Å)", "I": "4 Sr (1 at 3.35 and 3 at 3.56 Å)"}, "lowest_mixture_of_other_formulas": [{"formula": "SrP7", "space_group": "P2_1/c", "share_of_atoms": 0.5, "formation_energy_eV_per_atom": -0.427, "structure_is_by_analogy": true}, {"formula": "SrP3", "space_group": "C2/m", "share_of_atoms": 0.35, "formation_energy_eV_per_atom": -0.798, "structure_is_from": "the Materials Project"}, {"formula": "SrI2", "space_group": "Pnma", "share_of_atoms": 0.15, "formation_energy_eV_per_atom": -1.944, "structure_is_from": "the Materials Project"}], "energy_above_that_mixture_meV_per_atom": -28}, "structure": {"cell": {"a": 9.95}, "sites": [["Sr", "4a", 0.0982, 0.0982, 0.0982], ["Sr", "4a", 0.8454, 0.8454, 0.8454], ["P", "4a", 0.2796, 0.2796, 0.2796], ["P", "12b", 0.0294, 0.6433, 0.0424], ["P", "12b", 0.0363, 0.6431, 0.6894], ["I", "4a", 0.6508, 0.6508, 0.6508]], "relaxed_in": "r²SCAN+rVV10", "before_relaxation": {"source": "a calculated one from the Materials Project", "space_group": "P2_13", "cell": {"a": 10.037}, "sites": [["Sr", "4a", 0.0981, 0.0981, 0.0981], ["Sr", "4a", 0.8456, 0.8456, 0.8456], ["P", "4a", 0.281, 0.281, 0.281], ["P", "12b", 0.0303, 0.6425, 0.0409], ["P", "12b", 0.0365, 0.6426, 0.692], ["I", "4a", 0.6517, 0.6517, 0.6517]]}}, "notes_on_the_results": {"notes": ["Through its 7 P and 3 I, Sr1 shares faces with 4 Sr, and corners with 9 Sr. Through its 12 P and 1 I, Sr2 shares faces with 4 Sr, edges with 6 Sr, and corners with 3 Sr.", "The formation energy is relative to fcc Sr (ferromagnetic in r²SCAN+rVV10, unlike the real metal; the moments lower that metal by about 8 meV per Sr atom), black P (measured enthalpies usually start from red P or else from white P, which lies higher) and solid I₂.", "Learned potentials relaxed some other structures of this formula and put them higher, and DFT didn't calculate them, so one may still be lower. The nearest is in space group P2_1/m, and is estimated to lie about 10 meV per atom higher.", "The relaxed crystal is itself among the listed phases, one from the Materials Project, and the Materials Project or the COD lists a sample in its space group.", "No moments survive from a start with parallel spins.", "The band gap is indirect, from a point near k = (0.3, 0, 0) to Γ. At their nearest, the two edges' k-points lie 0.19 Å⁻¹ apart. The least direct gap lies at a point near k = (0.22, 0, 0). Here k is in the reciprocal axes of the conventional cell."]}, "run_times": {"relaxation_and_ground_state": ["The learned potential PET-MAD, first guess at the structure, which DFT may not use (40 atoms): 26 s on 4 vCPUs (AMD EPYC).", "r²SCAN+rVV10 single point, 2 runs (40 atoms): 20 s (54 k-points) and 24 s (3×3×3 k-mesh, spin-polarised) on 16 vCPUs (AMD EPYC).", "r²SCAN+rVV10 single point (40 atoms, 2×2×2 k-mesh): 23 s on 4 vCPUs (AMD EPYC).", "r²SCAN+rVV10 relaxation (40 atoms, 3×3×3 k-mesh, 6 steps): 27 s on 16 vCPUs (AMD EPYC).", "r²SCAN+rVV10 single point with band energies, 2 runs (40 atoms, 3×3×3 k-mesh): 33 s (bands at 16 k-points) and 37 s (bands at 19 k-points) on 16 vCPUs (AMD EPYC).", "r²SCAN+rVV10+SOC single point with band energies (40 atoms, 2×2×2 k-mesh, bands at 11 k-points): 65 s on 16 vCPUs (AMD EPYC).", "Together these used 58 vCPU-minutes."]}}